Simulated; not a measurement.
{"formula": "BiScS3", "space_group": "R3c", "property": "barrier to an ion's migration", "of": {"ion": "S", "charge": -2, "mechanism": "vacancy", "path": "the easiest"}, "method": {"name": "HSE06 in a supercell, on paths from nudged elastic bands in the learned potential PET-MAD", "program": "The DFT code, with UPET 0.3.1 and ASE 3.30 for the paths", "known_error": "In our tests on 21 barriers of charged defects in insulators, nearly all of them vacancies, HSE06 missed the measured one by 0.16 eV on average and was too low in 17, where r²SCAN missed by 0.13 eV."}, "notes": ["The barrier is the least energy, above the lowest form of one isolated vacancy, at which the hops that were found join into an endless path. The energy to make the vacancy, its binding to other defects, and zero-point motion are left out.", "The potential's own figures and the size corrections come from structures that the learned potential PET-MAD relaxed and DFT didn't. The potential was trained on r²SCAN, and has no notion of charge.", "Each energy has its own size correction, for the strain between the defect and its periodic copies, which the potential finds in a cell of 320 atoms.", "HSE06 samples the supercell's whole zone with one special k-point.", "The search follows a limited number of forms and hops, and can miss a lower path.", "Fixed settings of the search for hops, unless a run says otherwise: BFGS relaxes the defect's forms to 0.015 eV/Å or for 150 steps, whichever comes first. Each hop is first relaxed halfway along, in up to 5 of the roomiest ways past the atoms in between. Only hops that may bear on a barrier, and a few more, get a band, by one of those ways. Another way gets one only if its middle lies below that band's top, so a lower way can be missed. A band starts with 5 to 9 images between its ends, and has springs of 1 eV/Å² and the improved tangent. FIRE moves it to 0.3 eV/Å or for 25 steps, and then, with its top image climbing and looser limits for the others, to 0.04 eV/Å or for 80 steps. A band that passes a resting place is split there. A top image that hasn't settled is then moved on its own, by BFGS. A hop is given up if its ends relax to other places, if over 0.12 eV/Å is left on its top image, or if an atom jumps over 2.2 Å between images. In a larger cell BFGS relaxes each form and saddle to 0.01 eV/Å or for 110 steps, with a saddle kept from moving along its unstable mode, or along its band if none is found. It counts as lost there if its fastest atom's distance to one of its 4 nearest neighbours changes by over 0.3 Å. Any band still running 120 minutes into the search is stopped, and so is any relaxation at 180 minutes.", "Fixed settings of the denser bands in PET-MAD: up to 12 hops that still have no saddle, and may decide the easiest path or the barrier that was asked for, get such bands from two starts, and keep the lower. Those have 7 to 35 images between their ends, whatever number the run has set, and springs of 5 eV/Å². FIRE moves them whole for up to 250 steps, and only then do their top images climb, by BFGS. They are given up 220 minutes into the search, and in this potential the search's other two limits on time are 180 minutes longer than usual.", "Fixed settings of DFT's correction of a hop: it takes up to 10 quasi-Newton steps, which start from the potential's force constants and move no atom over 0.2 Å. They end once the next is predicted to change the energy by under 0.02 eV, or 0.06 after the last that is allowed, and that change is added. A saddle whose first forces reach 0.15 eV/Å (rms) is also tested by a step off it, if any step is left. HSE06 takes its own such steps after the semilocal functional's, from that one's geometry and force constants wherever it has settled the cell.", "The values leave out spin–orbit coupling.", "The remaining notes are on the crystal's structure and ground state.", "Without spin–orbit coupling, the gap in r²SCAN of a compound of Pb, Bi or Po can be far wider than the real one, as it is in PbTe and Bi₂Te₃.", "With spin–orbit coupling a gap in r²SCAN is usually too narrow, so it needn't be nearer the real one than the gap without."], "structure": {"cell": {"a": 6.83, "c": 17.834}, "sites": [["Bi", "6a", 0, 0, 0], ["Sc", "6a", 0, 0, 0.1996], ["S", "18b", 0.0614, 0.3481, 0.2727]], "relaxed_in": "r²SCAN", "starting_structure": "a calculated one, made by putting other elements into a structure from the Materials Project or the Crystallography Open Database and relaxing it with the learned potential PET-OMat"}, "values": {"barrier_eV": 0.52, "path_crosses_the_crystal": "along ⟨−1 1 1⟩, or along a like direction in a separate row", "hops_calculated_in_DFT": [{"between": "two S sites", "length_Å": 3.68, "saddle_above_the_lowest_form_eV": 0.52}], "neighbours_of_the_moving_ion": {"at_the_limiting_saddle": "1 Sc at 2.50 Å and 2 Bi at 2.87 to 3.06 Å", "nearest_other_atom_there": "Sc at 3.09 Å", "nearest_Sc_there_had_they_not_moved": "2.36 Å", "nearest_Sc_when_it_is_on_its_lattice_site": "2 at 2.56 to 2.63 Å"}, "size_correction_in_the_barrier_eV": 0.01, "by_the_learned_potential_alone": {"barrier_eV": 0.51, "energies_along_the_limiting_hop_without_size_correction_eV": [0.0, 0.13, 0.26, 0.37, 0.47, 0.5, 0.41, 0.19, 0.01], "limiting_hop_bows_by_Å": 0.5}}, "ground_state": {"method": "r²SCAN", "program": "dft", "energy_above_hull_meV_per_atom": 38, "magnetic_order": "none"}, "notes_on_the_results": {"notes": ["The supercell has 80 atoms and repeats every 13.7 Å, with the crystal's lattice held. The vacancy is made by removing S²⁻, against a uniform background charge, so no polaron goes with it. The lattice is r²SCAN's, and HSE06's own could give another barrier. The potential has no notion of charge, so its own energies may be those of another charge.", "For comparison, r²SCAN by the DFT code puts the limiting saddle 0.48 eV above the same form of the vacancy, with the same correction for the cell's size, where HSE06 has 0.52.", "On the vacancy as r²SCAN had relaxed it, HSE06 found forces of 0.11 eV/Å (rms), and took 1 step, which moved atoms by up to 0.05 Å. On the saddle as r²SCAN had relaxed it, HSE06 found forces of 0.11 eV/Å (rms), and took 1 step, which moved atoms by up to 0.14 Å.", "Of 7 candidate hops, the potential has a finished band for 5. With no correction for the cell's size, it has the limiting hop's top at 0.50 eV. The lowest hops that this calculation left to the potential are one of 3.53 Å in the ab plane, with its top at 0.64 eV; one of 3.81 Å along ⟨2 −1 0⟩, at 1.01 eV; one of 3.62 Å, at 1.19 eV. Those with no finished band include one of 4.58 Å along ⟨1 −1 0⟩, whose roughly relaxed middle lies at 2.58 eV.", "HSE06's barrier was sought only for the easiest path. In the semilocal functional, the easiest path takes 0.48 eV, and joining hops into one network in all three directions takes 0.58 eV, by a calculation that rests partly on structures which only the potential relaxed.", "In the supercell the potential has 0.50 eV for the saddle that limits its own easiest path, and on the same structures, with no atom moved, a second potential, PET-OMat, has 0.46 eV."]}, "run_times": {"this_property": ["HSE06 single point, 5 runs: from 10 s (10 atoms, 3×3×3 k-mesh) to 87 s (79 atoms, 1 k-point, charged cell) on 16 vCPUs (AMD EPYC), summing to 5.8 min.", "The learned potential PET-MAD, relaxations and nudged elastic bands for a vacancy's hops, then single points of the smaller cell in PET-OMat (79 atoms, at least 5 paths, minima and saddles relaxed again with 319 atoms): 5.0 min on 16 vCPUs (AMD EPYC).", "The learned potential PET-MAD, finite-difference Hessian to precondition DFT's steps, 2 runs (79 atoms): 48 to 50 s each on 4 vCPUs (Intel Xeon).", "r²SCAN single point, 4 runs (79 atoms, 1 k-point, charged cell): 26 to 45 s each on 4 vCPUs (AMD EPYC), summing to 2.4 min.", "Together these used 3.1 vCPU-hours."]}}